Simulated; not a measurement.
{"layers_of": "NO", "formula": "NO", "series": "Only the coverage changes.", "face": "η₂-CuAl(001)", "about": "Part of a network of reactions for the thermal atomic layer deposition of CuAl on itself. The slab was cut from the crystal at rev-vdW-DF2's lattice (a = 12.064, b = 4.085, c = 6.914 Å), and is 11.3 Å thick, with its lowest 70% of atoms held and Al and Cu outermost. That cell is monoclinic, with β = 124.9°. In rev-vdW-DF2 it had the lowest surface energy of 43 endings of 6 low-index faces that aren't polar, each in its smallest cell, at chemical potentials midway between those of the film's equilibria with its two neighbouring solids. In rev-vdW-DF2's tests of this slab with Cl, CO and an adatom, a finer k-mesh than the energies' moved an energy of adsorption by up to 0.02 eV (1.6%), a wider cell (where the site was the same) by 0.01 eV (1.1%), and more held layers by 0.05 eV (3.6%), where the percentages are of those energies' mean size. The film is taken to be this form of the crystal, though it may grow in another, or be amorphous.", "method": "Plane-wave PAW DFT in our DFT code. rev-vdW-DF2 made the structures and vibrations, from starts that learned potentials proposed, and r²SCAN+rVV10, optB88-vdW and RPBE are single points on those structures. optB88-vdW is close kin to rev-vdW-DF2, so their agreement shows little. RPBE has no dispersion, so it binds large fragments too weakly, to the slab and to each other. A star marks what is adsorbed. Energies are electronic, with no zero-point energy unless they say so. PET-MAD ran with D3 dispersion. The slab is Al60Cu55, with its lowest 80 atoms held, in a cell of 1.23 nm² by 27.5 Å, with a dipole correction. Its k-mesh is 2×2 shifted for structures and 3×3 shifted for energies, which are extrapolated from a Gaussian smearing of 0.2 eV. Each energy had a search for lower electronic states. rev-vdW-DF2's also tested for a magnet, and the other methods have spin only where it found one. Each layer is the lowest that was found with every copy whole and touching the slab, and with no atom of the slab over about 1.8 Å from its site. It has to repeat with the cell, so an order that doesn't fit is missed. Copies may not come within bonding distance, of about 1.25 single bonds, except by metal, Si or B atoms, or as bare P. Nothing here tests a layer against breaking up, or against a compound of the film.", "known_errors": ["Against 9 binding energies of H, O and small molecules on Ru, Rh and Ir, derived from measurements, the mean absolute error was 0.33 eV (29% of the mean size) in rev-vdW-DF2, 0.49 (43%) in r²SCAN+rVV10, 0.33 (29%) in optB88-vdW and 0.29 (25%) in RPBE. In rev-vdW-DF2, all of them were too strong. RPBE's error is mostly that of NH₃ and two alkanes, which it binds too weakly or not at all. In rev-vdW-DF2, 7 differences between them of over 0.2 eV (0.61 on average) were 25% off, and 100% had the right sign. So rev-vdW-DF2 missed our pass mark (0.2 eV and 25%, with differences under 50% off and 85% right in sign). Trends between faces are barely tested. No measured case had a halogen, a precursor or a large ligand, or was on Mo or a compound.", "Against the 7 densest layers seen in vacuum on Ru and Rh, the mean absolute error was 0.10 of a layer (17% of the mean size) in rev-vdW-DF2, 0.14 (23%) in r²SCAN+rVV10, 0.10 (17%) in optB88-vdW and 0.08 (14%) in RPBE. Ours end where one more molecule binds by under 30 kT, partly at assumed temperatures, and Cl's and Br's were 56% and 31% too dense in rev-vdW-DF2, though slow sticking may limit the measured ones. Against 2 measured falls of binding with coverage on Ru, the mean absolute error was 0.18 eV (41% of the mean size) in rev-vdW-DF2, 0.15 (34%) in r²SCAN+rVV10, 0.18 (40%) in optB88-vdW and 0.07 (16%) in RPBE. So rev-vdW-DF2 met our pass mark (20% in the layers, and 0.2 eV and 50% in the falls). No measured case was of a large ligand, or on Mo or a compound.", "For 42 random fragments and faces, a search twice as long from another seed differed by 0.010 eV a copy on average over 216 counts (4% of their mean change with coverage), and 0.24 at worst, where no atom of the slab had moved by over 0.8 Å. Where one had, it was 0.037 eV a copy on average over 69 counts (11% of their mean change with coverage), and 0.23 at worst.", "In 54 random cases with no spin in the narrower cells, VASP's r²SCAN+rVV10 gave the changes in a copy's mean energy with coverage within 0.011 eV of this program's on average (2.4% of their mean size), and 0.05 eV at worst."], "search": "At each count the learned potential PET-MAD began 80 to 96 relaxations, of ordered and random arrangements and of changes to the lowest. Another learned potential also ranked the lowest, with short anneals. DFT relaxed up to 4 of each count, and a lower one may exist.", "reaction": "NO(g) → NO*", "how_to_read": "A further copy's energy is the mean for those added since the row before. Structures have z from the clean slab's highest atom. Only the last listed copy vibrates, with everything else still, and it needn't be a typical one.", "clean_face_in_rev-vdW-DF2": {"sides_Å": [[11.86, 0.0], [-5.73, 10.39]], "repeats_of_its_smallest_cell": 5, "work_function_eV": 4.09, "highest_atoms_Å": "Cu -0.30 7.53 -1.24; Cu -3.82 9.61 -1.24; Cu 3.22 5.45 -1.24; Cu 6.74 3.37 -1.24; Cu 10.25 1.30 -1.24; Cu 7.70 0.99 -1.13; Cu 4.18 3.06 -1.13; Cu 5.49 9.30 -1.13; Cu -2.85 7.22 -1.13; Cu 0.66 5.14 -1.13; Al -1.62 9.31 -0.19; Al 0.59 1.00 -0.19; Al 1.90 7.24 -0.19; Al 5.42 5.16 -0.19; Al 8.94 3.08 -0.19; Cu 0.84 9.46 -0.05; Cu 3.05 1.15 -0.05; Cu 4.36 7.38 -0.05; Cu 7.88 5.30 -0.05; Cu -0.47 3.23 -0.05; Al 5.52 1.32 0.00; Al 2.00 3.39 0.00; Al 3.31 9.63 0.00; Al 6.83 7.55 0.00; Al -1.51 5.47 0.00"}, "layers": [{"copies": 1, "per_nm²": 0.8, "each_further_copy_eV": {"rev-vdW-DF2": -2.65, "r²SCAN+rVV10": -2.6, "optB88-vdW": -2.79, "RPBE": -1.79, "range": "1.00 eV, 41% of their mean size (0.19 eV without RPBE)", "signs": "agree"}, "in_rev-vdW-DF2": {"copies_by_their_bonds": {"N to 2 Al and 1 Cu; O to 1 Al": 1}, "bonds_to_the_slab_Å": {"N–Al": "1.92 to 1.93", "N–Cu": "2.19", "O–Al": "1.84"}, "mean_bader_charge_e": -2.18, "work_function_eV": 4.32, "largest_move_of_a_slab_atom_Å": 0.35, "the_last_copy's_wavenumbers_cm-1": "202 288 304 464 608 674", "structure_Å": "N -4.35 9.53 0.69; O -2.96 9.76 1.25"}}, {"copies": 5, "per_nm²": 4.1, "mean_of_all_copies_eV": {"rev-vdW-DF2": -2.66, "r²SCAN+rVV10": -2.65, "optB88-vdW": -2.83, "RPBE": -1.81}, "in_rev-vdW-DF2": {"copies_by_their_bonds": {"N to 2 Al and 1 Cu; O to 1 Al and 1 Cu": 2, "N to 2 Al and 2 Cu; O to 1 Al": 1, "N to 2 Al; O to 1 Al": 1, "N to 2 Al and 1 Cu; O to 1 Al": 1}, "bonds_to_the_slab_Å": {"N–Al": "1.87 to 1.93", "N–Cu": "2.08 to 2.14", "O–Al": "1.78 to 1.86", "O–Cu": "2.09 to 2.10"}, "to_the_nearest_other_copy_Å": "2.98 to 3.31", "mean_bader_charge_e": -2.17, "work_function_eV": 5.3, "largest_move_of_a_slab_atom_Å": 1.37, "the_last_copy_is_bonded": "N to 2 Al and 1 Cu; O to 1 Al and 1 Cu", "the_last_copy's_wavenumbers_cm-1": "265 305 315 437 634 649", "structure_Å": "N 2.64 8.42 0.75; O 2.45 7.95 2.16; N -4.60 9.09 1.19; O -3.33 9.01 1.85; N 2.70 5.16 0.77; O 4.03 5.12 1.43; N -0.12 7.02 0.67; O -0.49 8.43 1.14; N 10.56 0.89 0.67; O 10.13 2.25 1.20"}}, {"copies": 7, "per_nm²": 5.7, "mean_of_all_copies_eV": {"rev-vdW-DF2": -2.63, "r²SCAN+rVV10": -2.66, "optB88-vdW": -2.8, "RPBE": -1.76}, "in_rev-vdW-DF2": {"copies_by_their_bonds": {"N to 2 Al and 1 Cu; O to 1 Al and 1 Cu": 3, "N to 2 Al and 2 Cu; O to 1 Al": 2, "N to 2 Al; O to 1 Al": 1, "N to 2 Al and 1 Cu; O to 1 Al": 1}, "bonds_to_the_slab_Å": {"N–Al": "1.86 to 1.93", "N–Cu": "2.08 to 2.23", "O–Al": "1.78 to 1.83", "O–Cu": "2.07 to 2.13"}, "to_the_nearest_other_copy_Å": "2.96 to 3.09", "mean_bader_charge_e": -2.18, "work_function_eV": 5.59, "largest_move_of_a_slab_atom_Å": 1.41, "the_last_copy_is_bonded": "N to 2 Al and 2 Cu; O to 1 Al", "the_last_copy's_wavenumbers_cm-1": "171 205 331 466 597 813", "structure_Å": "N 6.02 2.94 1.17; O 7.26 2.79 1.87; N 2.61 8.45 0.76; O 2.38 8.05 2.19; N -4.54 9.23 0.85; O -3.33 9.04 1.68; N 2.77 5.36 0.71; O 4.19 5.71 1.13; N -0.15 7.02 0.66; O -0.49 8.44 1.15; N 10.46 0.86 0.72; O 10.11 2.28 1.15; N 1.35 2.13 0.72; O 1.21 1.73 2.16"}}], "denser_layers": "With 10 copies DFT's relaxations left no such layer: a copy broke up (7 starts). So the last row is where the search ended, and a real layer may saturate before or after it.", "lower_structures": ["In rev-vdW-DF2, with 7 in the cell, a start in which a copy broke up ended 2.04 eV a cell lower, so that layer is at best metastable."], "doubts": ["Some of these results are doubtful; see the notes after them."], "notes_on_the_results": {"doubts": ["With 5, 7 in the cell, atoms of the slab move by up to 1.4 Å, which the listed structures don't show. So those energies include a lifting of atoms or a rebuilding of the face, which wasn't searched for itself. They can lie several eV a cell above the lowest, so no further copy's energy is listed between such a row and the next."]}, "run_times": ["a search for a fragment's layers with the learned potential PET-MAD (145 atoms): 9,125 s on 16 vCPUs (AMD EPYC).", "anneals by molecular dynamics, and relaxations with a learned potential, and not DFT, 6 runs (117 to 139 atoms): 82 to 181 s each on one shared H100.", "relaxations with a learned potential, and not DFT, 6 runs (117 to 139 atoms): 1 to 10 s each on one shared H100.", "rev-vdW-DF2 relaxation of a slab in our DFT code, 30 runs (115 to 139 atoms): 82 to 3,589 s each on 16 vCPUs (AMD EPYC, Intel Xeon).", "rev-vdW-DF2 single point on a slab in our DFT code, with a search for lower electronic states, 5 runs (115 to 129 atoms): 61 to 696 s each on 16 vCPUs (AMD EPYC, Intel Xeon).", "r²SCAN+rVV10 single point on a slab in our DFT code, with a search for lower electronic states, 4 runs (115 to 129 atoms): 171 to 260 s each on 16 vCPUs (AMD EPYC).", "optB88-vdW single point on a slab in our DFT code, with a search for lower electronic states, 4 runs (115 to 129 atoms): 56 to 266 s each on 16 vCPUs (AMD EPYC, Intel Xeon).", "RPBE single point on a slab in our DFT code, with a search for lower electronic states, 4 runs (115 to 129 atoms): 43 to 166 s each on 16 vCPUs (AMD EPYC, Intel Xeon).", "rev-vdW-DF2 force constants of an adsorbate by finite differences in our DFT code, 3 runs (117 to 129 atoms): 300 to 830 s each on 16 vCPUs (AMD EPYC, Intel Xeon)."]}